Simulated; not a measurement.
{"formula": "PdPt7Bi2Sb2", "space_group": "I4/mmm", "property": "electric field gradients and quadrupole couplings", "method": {"name": "r²SCAN", "program": "our DFT code", "known_error": "These runs use's own PAW data, which differ from the ground state's."}, "notes": ["Spin–orbit coupling is left out, which can move the gradients at and beside Pt, Bi and Sb. In our tests it moved some heavy elements' by next to nothing, and Bi's in Bi₂Se₃ by over half."], "caution": "Some of these results are doubtful; see the notes after them.", "structure": {"cell": {"a": 3.969, "c": 31.775}, "sites": [["Pd", "2a", 0, 0, 0], ["Pt", "2b", 0, 0, 0.5], ["Pt", "4e", 0, 0, 0.301], ["Pt", "8g", 0, 0.5, 0.0634], ["Bi", "4e", 0, 0, 0.2133], ["Sb", "4e", 0, 0, 0.3829]], "relaxed_in": "r²SCAN", "starting_structure": "a calculated one from the Alexandria database"}, "values": {"sites": {"Pd": {"Vzz_1e21_V_per_m2": -5.47, "asymmetry": 0.0, "isotope": "105Pd", "quadrupole_coupling_size_MHz": 87.3, "highest_NQR_line_MHz": 26.2}, "Pt1": {"Vzz_1e21_V_per_m2": null}, "Pt2": {"Vzz_1e21_V_per_m2": -20.4, "asymmetry": 0.0}, "Pt3": {"Vzz_1e21_V_per_m2": 5.76, "asymmetry": 0.3}, "Bi": {"Vzz_1e21_V_per_m2": -12.9, "asymmetry": 0.0, "Vzz_axis": "along c (towards a neighbouring Pt)", "isotope": "209Bi", "quadrupole_coupling_size_MHz": 132, "highest_NQR_line_MHz": 22.0}, "Sb": {"Vzz_1e21_V_per_m2": -20.3, "asymmetry": 0.0, "isotope": "121Sb", "quadrupole_coupling_size_MHz": 267, "highest_NQR_line_MHz": 80.1}}}, "ground_state": {"method": "r²SCAN", "program": "our DFT code", "energy_above_hull_meV_per_atom": 38, "magnetic_order": "none"}, "notes_on_the_results": {"notes": ["The gradients are for atoms at rest. Vzz is the tensor's principal value of largest size. A coupling is the size of eQVzz/h, for the isotope's tabulated quadrupole moment Q (Stone, IAEA, INDC(NDS)-0833, 2021, and for Bi arXiv:2503.19488). A site's number counts its element's sites in the structure's order.", "In 10²¹ V/m², Vzz comes out as −3.03 (asymmetry 0.00) at Pt1. That isn't given as a value, since it changes much with the k-points.", "At Bi, a coarser mesh of k-points changes the gradient by 19%.", "By Löwdin's projections in our DFT code, Bi's p orbital along the axis of Vzz holds 1.04 electrons, and the two across it 1.01 each on average. These counts move charge from anions to cations, so they compare only between sites with like neighbours, and to about 0.03 electron. In our tests an imbalance of under 0.2 electron followed the gradient poorly.", "The gradient at Pd, Pt2 and Pt3 is what is left of large parts that cancel. In our repeats of gradients over 0.3 × 10²¹ V/m² that passed our other checks, our DFT code's and VASP's sizes differed by over a quarter at 3 of 36 sites of Pd.", "At Pd, Pt2, Pt3 and Sb, a coarser mesh of k-points may change the gradient by up to a quarter, or by 0.04 × 10²¹ V/m² where it is small.", "We haven't compared a gradient at Pt2 and Pt3 with measurement, so the known error doesn't cover it."]}, "run_times": {"this_property": ["Our DFT code, r²SCAN single point with electric field gradients (12 atoms, 784 k-points): 95 s on 4 vCPUs (Intel Xeon).", "Our DFT code, r²SCAN single point with electric field gradients on a coarser k-mesh as a check (12 atoms, 400 k-points): 62 s on 4 vCPUs (Intel Xeon).", "Our DFT code, r²SCAN single point (12 atoms, 400 k-points): 28 s on 4 vCPUs (AMD EPYC).", "Together these used 12 vCPU-minutes."]}}